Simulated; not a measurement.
{"formula": "SrPd2AsP", "space_group": "I4/mmm", "property": "band gap", "method": {"name": "HSE06, without phonons or spin–orbit coupling", "program": "dft", "known_error": "In our tests HSE06 closed several narrow gaps, of up to 0.3 eV, and an optical one of 0.75 eV. A zero can also be false where the real crystal has a lower symmetry."}, "structure": {"cell": {"a": 4.375, "c": 20.051}, "sites": [["Sr", "4e", 0, 0, 0.1272], ["Pd", "4c", 0, 0.5, 0], ["Pd", "4e", 0, 0, 0.3014], ["As", "4e", 0, 0, 0.4295], ["P", "4d", 0, 0.5, 0.25]], "relaxed_in": "r²SCAN", "starting_structure": "a calculated one, made by putting other elements into a structure from the Materials Project or the Crystallography Open Database and relaxing it with the learned potential PET-OMat"}, "values": {"band_gap_eV": 0.0}, "ground_state": {"method": "r²SCAN", "program": "dft", "energy_above_hull_meV_per_atom": 22, "band_gap_eV": 0.0, "magnetic_order": "none"}, "run_times": {"this_property": ["HSE06 single point with band energies (10 atoms, 72 k-points, bands at 4 k-points): 29 s on 16 vCPUs (AMD EPYC)."]}}